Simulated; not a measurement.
{"formula": "KN5", "space_group": "Pnma", "property": "lattice thermal conductivity", "of": {"temperature_K": 300}, "method": {"name": "the phonons' Boltzmann equation with three-phonon, four-phonon and isotope scattering, and wave-like tunnelling between branches, on forces from r²SCAN", "program": "The DFT code, phono3py 4.13 and FourPhonon 1.3, with our own scripts for the force constants", "known_error": "In our tests near 300 K, some in PBEsol, crystals that were too anharmonic for this method or had imaginary modes came out at 0.3 to 4 times the measured value."}, "notes": ["An element's sites are numbered in the order in which the structure lists them.", "Wavevectors q are in the reciprocal axes of the conventional cell.", "The remaining notes are on the crystal's structure and ground state.", "One of its competing phases is an azide, and r²SCAN makes azides too stable beside N₂. So an azide can seem stable though the real one would release energy by giving off N₂.", "The gap in r²SCAN is typically 20 to 30% too narrow, by our tests."], "caution": "Some of these results are doubtful; see the notes after them.", "values": {"conductivity_W_per_m_K": null}, "structure": {"cell": {"a": 7.902, "b": 6.351, "c": 7.333}, "sites": [["K", "4c", 0.0684, 0.25, 0.1545], ["N", "4c", 0.2254, 0.25, 0.5251], ["N", "8d", 0.0935, 0.1462, 0.7622], ["N", "8d", 0.1752, 0.0818, 0.6162]], "relaxed_in": "r²SCAN", "starting_structure": "a measured one from the Crystallography Open Database"}, "ground_state": {"method": "r²SCAN", "program": "dft", "energy_above_hull_meV_per_atom": 125, "magnetic_order": "none"}, "notes_on_the_results": {"notes": ["The conductivity isn't settled, since the calculation gives its phonons a mean width of 77.2% of their frequencies, counting none as over 100%, which is too wide for the method, whose limit is 8%. That width may be the method's error, since the crystal has stiff bonds, with phonons up to 1256 cm⁻¹, and where such bonds swing, as in a molecular ion, this method can overstate four-phonon scattering. Without four-phonon scattering, whose calculated rates are unsure once they are so high, the mean width would be 4.1%. The fitted force constants give no imaginary phonon.", "The solution itself came to 1.77 W/(m K), as a mean over directions. That and the figures below may be far off, and count as no values. In our tests, crystals that were too anharmonic mostly came out at 0.4 to 0.9 times their measured conductivities, but CuI at 4 times. The force constants were fitted to the forces in 58 randomly displaced supercells, with Born charges found by perturbation theory with r²SCAN.", "By direction, the solution came to 0.78 W/(m K) along a, 2.58 along b and 1.94 along c.", "The heat capacity is 1.56 MJ/(m³ K). In displacements as large as classical thermal motion's, the cubic forces are 10% of the harmonic ones. The strongest bonds set that figure, which says little of a loosely held atom. Over all the modes, most of which carry little heat, the phonons' widths are on average 77.2% of their frequencies, and would be 4.1% without four-phonon scattering. Four-phonon collisions make 77% of the scattering of those that carry the heat.", "Half of the heat is carried by phonons below 35 cm⁻¹, and nine tenths below 96, in a spectrum that reaches 1256 and whose widest gap runs from 193 to 776. Half is carried by free paths of over 1.5 nm, in modes that hold 0.41% of the heat capacity. Half is carried by phonons that are faster than 2.0 km/s, and half by those that live longer than 0.56 ps. These medians follow whichever modes still carry the heat, so more scattering can raise them. Those figures are of the mean over directions. In the worst one, half of the heat is carried by modes that hold 0.18% of the heat capacity, and the carriers' velocities have a median component that way of 1.7 km/s, and their lifetimes a median of 0.91 ps. In the best, those are 0.22%, 2.2 km/s and 0.42 ps.", "By frequency, in steps of 20 cm⁻¹ from zero, the shares of the heat are 14, 52, 17, 4, 2, 2, 1 and 2%, with 5% above 160. By branch, counted from the lowest at each wavevector, the first 6 carry 30, 18, 35, 3, 1 and 1%, and the other 66 together 13%.", "These are the 8 modes with the largest shares of the heat on this mesh of 245 wavevectors, each with its number of equivalent wavevectors, its frequency, speed and lifetime, and their joint share: branch 3 at q = (0, 1/7, 0), ×2, 35 cm⁻¹, 4.4 km/s, 1.9 ps, 11.0%; branch 1 at q = (1/5, 0, 0), ×2, 17 cm⁻¹, 2.0 km/s, 4.8 ps, 6.8%; branch 3 at q = (0, 0, 1/7), ×2, 26 cm⁻¹, 4.0 km/s, 1.7 ps, 6.5%; branch 1 at q = (1/5, 1/7, 0), ×4, 21 cm⁻¹, 1.9 km/s, 2.3 ps, 4.2%; branch 3 at q = (1/5, 0, 1/7), ×4, 39 cm⁻¹, 3.6 km/s, 0.56 ps, 3.8%; branch 2 at q = (1/5, 1/7, 1/7), ×8, 33 cm⁻¹, 2.5 km/s, 0.68 ps, 3.8%; branch 3 at q = (1/5, 0, 0), ×2, 26 cm⁻¹, 3.0 km/s, 0.98 ps, 3.1%; branch 1 at q = (0, 0, 1/7), ×2, 11 cm⁻¹, 1.7 km/s, 4.2 ps, 2.9%. The modes nearest Γ also stand for the longer waves that the mesh misses, so their shares, and those of the lowest frequencies, depend on the mesh. The four-phonon rates are sampled at random, so the lifetime and share of a mode that is scattered mostly that way can be far off.", "It would be 32% higher without four-phonon scattering, the same with one isotope of each element, and the same by relaxation times. Tunnelling between modes gives 97% of it, or 1.7 W/(m K), which is left out of the shares of the heat above. In grains of 100 nm, whose walls scatter every phonon, it is 1.77 W/(m K), or 100% as much. That includes 1.7 W/(m K) of tunnelling, which was calculated again with the walls' scattering added to the modes' widths. Of the heat in those grains, tunnelling aside, half is carried below 35 cm⁻¹ and nine tenths below 102, and the lowest three branches carry 81%. With tunnelling, the conductivity within such a grain is 0.77 W/(m K) along a, 2.58 along b and 1.94 along c. Tunnelling isn't calculated again for the mean values without four-phonon scattering and with one isotope of each element, but is held at 1.7 W/(m K).", "By the fitted force constants, the lowest optical mode at Γ is 54 cm⁻¹, with 61% of its kinetic energy on N (39% on N2 and 17% on N3) and 39% on K; and the lowest mode of the waves that double the cell, at q = (0, 0, 1/2), is 38 cm⁻¹, moving the atoms mostly along b, with 66% of its kinetic energy on N (29% on N2 and 26% on N3) and 34% on K. Under 40 cm⁻¹ the fit can be off by tens of cm⁻¹, and can hide a weak instability. A mode can be low because its atoms are heavy, so these shares needn't show which atom is held most loosely.", "At 300 K its phonons are strongly damped. Heat then also shifts their frequencies, which is left out, and can change the value by a third or more. The widths and the four-phonon share may be too high, and the conductivity too low, since the crystal has stiff bonds, with phonons up to 1256 cm⁻¹, and where such bonds swing, as in a molecular ion, this method can overstate four-phonon scattering.", "A separate calculation of its harmonic spectrum, by frozen waves, found no imaginary mode at its own wavevectors."]}, "run_times": {"this_property": ["Drawing of randomly displaced supercells: 2 s on 4 vCPUs (AMD EPYC).", "r²SCAN single point, 60 runs: from 9 s (72 atoms, 4 k-points) to 64 s (120 atoms, 2×2×2 k-mesh) on 4 vCPUs, summing to 25 min.", "r²SCAN single point, 2 runs (72 atoms, 4 k-points): 6 to 9 s each on 16 vCPUs.", "r²SCAN DFPT permittivity and Born charges with their ground state (24 atoms, 36 k-points, further k-points of its own for the field's response): 11 s on 16 vCPUs (AMD EPYC).", "phono3py and FourPhonon, phonon Boltzmann transport with three-phonon scattering and randomly sampled four-phonon processes, after a fit of force constants to given forces (24 atoms, 245 three-phonon q-points): 4.8 min on 16 vCPUs (AMD EPYC).", "Together these used 3.1 vCPU-hours."]}}